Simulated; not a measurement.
{"formula": "MnBO3", "space_group": "C2/c", "property": "quasiparticle band gap", "method": {"name": "G₀W₀ from r²SCAN, without phonons or spin–orbit coupling, but for the values that name the coupling", "program": "VASP 6.6.1", "known_error": "In our tests on 16 magnetic insulators of 3d metals, G₀W₀ from r²SCAN missed the measured gap, mostly an optical one, by 0.35 eV on average and by 1.1 at worst, and was usually too narrow, but in one more, which r²SCAN leaves nearly without a gap, it was 2.3 eV too narrow."}, "notes": ["The d orbitals of Mn are filled as in the ground state, but neither r²SCAN nor G₀W₀ has a U.", "The least direct gap is taken within one spin.", "VASP gives the quasiparticle levels, in the ground state's magnetic order, and our own scripts extrapolate them in k-points and basis and interpolate them between k-points.", "Coordinates of k are in the reciprocal axes of the conventional cell.", "The remaining notes are on the crystal's structure and ground state.", "r²SCAN+U can choose the wrong magnetic order, or give one to a crystal that really has none."], "caution": "Some of these results are doubtful; see the notes after them.", "structure": {"cell": {"a": 8.234, "b": 4.543, "c": 5.825, "beta": 122.88}, "sites": [["Mn", "4c", 0.25, 0.25, 0], ["B", "4e", 0, 0.2352, 0.25], ["O", "4e", 0, 0.5404, 0.25], ["O", "8f", 0.1507, 0.0871, 0.2653]], "relaxed_in": "r²SCAN+U (U = 1.7 eV on Mn)", "starting_structure": "a calculated one from the Materials Project"}, "values": {"band_gap_eV": 1.57, "gap_type": "indirect, but nearly direct", "valence_top_at": "zone-boundary point k = (1, 0, 0)", "conduction_bottom_at": "near k = (0, 0.63, 0)", "least_direct_gap_eV": 1.65, "least_direct_gap_at": "near k = (0, 0.69, 0)", "numerical_error_eV": 0.09, "band_gap_with_spin_orbit_eV": 1.57, "band_gap_in_r²SCAN_eV": 0.26, "distance_between_the_two_spins'_valence_tops_eV": 1.99, "distance_between_the_two_spins'_conduction_bottoms_eV": 1.67, "quasiparticle_weight_at_valence_top": 0.69, "quasiparticle_weight_at_conduction_bottom": 0.66}, "ground_state": {"method": "r²SCAN+U", "program": "our DFT code", "energy_above_hull_meV_per_atom": 0, "band_gap_eV": 0.5, "magnetic_order": "ferromagnetic"}, "notes_on_the_results": {"notes": ["Both edges belong to the majority spin.", "The valence top of the majority spin lies 1.99 eV above the other spin's, and the conduction bottom of the majority spin lies 1.67 eV below the other spin's. The two bottoms lie 2.27 eV apart in r²SCAN+U and 1.55 eV apart in r²SCAN.", "By their charge within the atoms' spheres, at the nearest k-points that were calculated, the states at the top are 48% Mn d and 40% O p, and those at the bottom 65% Mn d and 19% O p. Those at the other spin's bottom are 83% Mn d. In these runs r²SCAN's own gap is 0.26 eV. The electrons' permittivity ε∞, in the RPA on r²SCAN's orbitals, is 6.0 on the finest mesh. The quasiparticles' weights Z are 0.69 at the top and 0.66 at the bottom.", "Convergence: meshes of 8 and 16 k-points, with the screening and the empty bands cut off at 100 eV, put the two edge states 1.40 eV apart. Extrapolating the mesh changes that by −0.02 eV, and extrapolating the basis by +0.19 eV. These steps are numerical, and only their sum is G₀W₀'s gap. The basis's effect was found on a coarse mesh, with cutoffs of up to 400 eV, and carried to these states by a fit on their orbitals. The gap's numerical error is about ±0.09 eV, mostly from the basis. The error of the conduction bottoms' distance is about ±0.08 eV.", "With spin–orbit coupling and the spins along c, the gap is 1.57 eV and the two spins' conduction bottoms lie 1.67 eV apart. The shifts are those of like states in PBEsol+U, at the edges' k-points and others near them in energy. They are found in a fixed potential, so any reordering of the d orbitals is left out. Self-consistent r²SCAN+U was tried first, but didn't finish, or didn't reach this state or find its like levels.", "So narrow a gap in r²SCAN screens too strongly, and one step of GW from it is unreliable.", "The remaining notes are on the crystal's structure and ground state.", "The gap depends on the magnetic order: on the k-points of the final runs in r²SCAN+U, an order with opposed spins at +7.6 meV per Mn has a gap about 0.5 eV wider than the given order's."]}, "run_times": {"this_property": ["Our DFT code, r²SCAN+U single point with band energies (10 atoms, 448 k-points, bands at 3 k-points, spin-polarised): 13 s on 4 vCPUs (Intel Xeon 6975P-C)."]}}